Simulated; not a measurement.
{"formula": "Cs3Pu2Cl7", "space_group": "I4/mmm", "property": "band gap", "method": {"name": "HSE06, without phonons or spin–orbit coupling", "program": "dft", "known_error": "We have no test on such magnets, and in our tests on four magnetic dioxides of actinides HSE06 missed the measured gap by 0.3 eV on average."}, "notes": ["HSE06 with spin–orbit coupling isn't set up here for magnets.", "Spin–orbit coupling, which is left out, splits a partly filled f shell, and may change this gap markedly.", "The remaining notes are on the crystal's structure and ground state.", "A partly filled 5f shell has several states in r²SCAN, and a calculation can end in one that is up to 0.1 eV per atom above the lowest, with another gap and another ranking of the magnetic orders. In our tests, r²SCAN's volumes for metals with moments on plutonium ran from 6% too small to 10% too large. In our tests, r²SCAN put plutonium's dihalides, Pu₂Cl₅ and Pu₂Br₅ 50 to 150 meV per atom below mixtures of the metal and the trihalide. That is doubtful, since a study of the phase diagram of Pu and PuCl₃ found no lower chloride (Los Alamos report LADC-5728).", "The ground state's moments on plutonium are the spins alone, without the orbital moments that spin–orbit coupling brings. The real moments on plutonium, and their order, may be quite different, and in many such metals they vanish.", "DFT can miss strong correlation in the 5f bands of plutonium, so the real states at the Fermi level may be quite different.", "Without a U, r²SCAN+rVV10 can turn an insulating oxide or halide with moments into a metal.", "r²SCAN+rVV10 can give a metal moments that are too large, or that the real one lacks, and can choose the wrong order."], "caution": "Some of these results are doubtful; see the notes after them.", "values": {"band_gap_eV": 1.0, "gap_type": "direct", "valence_top_at": "Γ", "conduction_bottom_at": "Γ", "least_direct_gap_eV": 1.0, "band_gap_with_spin_orbit_eV": null}, "structure": {"cell": {"a": 5.552, "c": 27.981}, "sites": [["Cs", "2a", 0, 0, 0], ["Cs", "4e", 0, 0, 0.1792], ["Pu", "4e", 0, 0, 0.3995], ["Cl", "2b", 0, 0, 0.5], ["Cl", "4e", 0, 0, 0.3001], ["Cl", "8g", 0, 0.5, 0.0946]], "relaxed_in": "r²SCAN+rVV10", "starting_structure": "a calculated one from the Alexandria database"}, "ground_state": {"method": "r²SCAN+rVV10", "program": "dft", "energy_above_hull_meV_per_atom": 45, "band_gap_eV": 0.0, "band_gap_with_spin_orbit_eV": 0.0, "magnetic_order": "ferromagnetic", "kind_of_order_is_decided_in_this_method": false}, "notes_on_the_results": {"notes": ["Both edges belong to the majority spin.", "HSE06's state is the lower of two that were found with the d or f orbitals filled differently, by 6 meV per atom.", "The structure was relaxed as a metal's, since r²SCAN+rVV10 leaves it no gap.", "The remaining notes are on the crystal's structure and ground state.", "The magnetic order is undecided, since the lowest states are too close to rank with confidence.", "Spin–orbit coupling takes the ground state's density of states at the Fermi level from 0.13 to 1.12 per eV per atom. So large a change may come from a sharp peak, and is then unreliable."]}, "run_times": {"this_property": ["HSE06 single point with band energies (12 atoms, 49 k-points, bands at 5 k-points, spin-polarised): 5.6 min on 16 vCPUs (AMD EPYC).", "HSE06 single point with band energies, 2 runs (12 atoms, 49 k-points, spin-polarised): 32 min (bands at 5 k-points) and 33 min (bands at 8 k-points) on 32 vCPUs (Intel Xeon).", "PBEsol+U single point, 2 runs (12 atoms, 9 k-points, spin-polarised): 11 to 22 s each on 4 vCPUs (Intel Xeon).", "PBEsol+U search for the lowest filling of the orbitals (12 atoms, 9 k-points, spin-polarised, light settings): 3.4 min on 4 vCPUs (Intel Xeon).", "Together these used 36 vCPU-hours."]}}